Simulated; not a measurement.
{"formula": "La6P5F", "space_group": "C2/m", "property": "Bader charges", "method": {"name": "r²SCAN+rVV10, with Bader's analysis of the density", "program": "our DFT code", "known_error": "In our tests on over 100 crystals, our DFT code's and VASP's mean charges of an element differed by 0.01 e in the median, and by about 0.3 e at most, in perchlorates, where our DFT code's match a calculation with all the electrons."}, "notes": ["A Bader charge is not an oxidation state: in a salt it's usually smaller, and in an alloy it also counts how the atoms share the space.", "Our own script averages the atoms' charges, and gives any maximum of the density on a bond between two like atoms of a non-metal or metalloid to those atoms.", "Electrons between the atoms, as in an electride, count as an atom's unless the density has a maximum there."], "structure": {"cell": {"a": 7.28, "b": 12.608, "c": 7.281, "beta": 109.53}, "sites": [["La", "4i", 0.2482, 0, 0.7528], ["La", "8j", 0.2491, 0.1675, 0.2496], ["P", "2a", 0, 0, 0], ["P", "4g", 0, 0.3319, 0], ["P", "4h", 0, 0.1665, 0.5], ["F", "2d", 0, 0.5, 0.5]], "relaxed_in": "r²SCAN+rVV10", "starting_structure": "a calculated one from the Alexandria database"}, "values": {"mean_charges_e": {"La": 1.64, "P": -1.79, "F": -0.9}, "mean_basin_volumes_Å3": {"La": 23.1, "P": 31.8, "F": 17.4}}, "ground_state": {"method": "r²SCAN+rVV10", "program": "our DFT code", "energy_above_hull_meV_per_atom": 6, "magnetic_order": "none"}, "run_times": {"this_property": ["Our DFT code, r²SCAN+rVV10 single point with Bader charges (12 atoms, 288 k-points): 21 s on 16 vCPUs (AMD EPYC)."]}}